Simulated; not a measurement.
{"formula": "KNiAl2(PO4)3·2H2O", "space_group": "C2/c", "property": "lattice thermal conductivity", "of": {"temperature_K": 300}, "method": {"name": "the phonons' Boltzmann equation with three-phonon, four-phonon and isotope scattering but none by spins, and wave-like tunnelling between branches, on forces from r²SCAN+U", "program": "The DFT code, and phono3py 4.13, with our own scripts for the force constants, the four-phonon rates and the isotopes' scattering", "known_error": "In our test of r²SCAN near 300 K on 44 crystals that are bonded in three dimensions, it lay typically 13% above single crystals' measured values and 50% above polycrystals', and one in ten was off by a factor of 2. None of those was a metal or a magnet, or held hydrogen. Our first tests had four-phonon rates from the quartic constants alone. With this record's method, on r²SCAN's or r²SCAN+rVV10's forces from the DFT code, 68 crystals' conductivities near 300 K lay a median of 12% above their measured values, and missed them by a factor of 1.3 on average. Most of those have no molecular ion."}, "notes": ["The crystal is taken as perfectly ordered, and any mixing of its elements on one kind of site, as in a solid solution, would usually lower the conductivity, and greatly if their masses differ widely.", "The conductivity is a mean over directions, for the perfect lattice as it is at 0 K, whether or not that survives to this temperature.", "The force constants were fitted to the forces in 70 randomly displaced supercells, with Born charges found by perturbation theory with PBEsol+U, on the crystal as relaxed in that, with a U of 6.2 eV on Ni.", "The forces are those of the ferromagnetic state that was calculated, at 0 K. Heat that the spins carry is left out, and so is their scattering of phonons. That scattering would lower the lattice's part, above all where the spins are disordered. In our test at 300 K, MnF₂, MnO and MnTe, and NiO and Fe₂O₃ with a U, came out at 0.7 to 1.4 times their measured conductivities, but Cr₂O₃ at 3.4 times.", "The strongest bonds set the cubic forces' share, which says little of a loosely held atom.", "The carriers' medians are weighted by the heat that each mode carries, and that of the free path needn't be the product of the other two. These medians follow whichever modes still carry the heat, so more scattering can raise them.", "Branches are counted from the lowest at each wavevector.", "The phonons' mesh has 90 wavevectors, and a listed mode's share of the heat is that of all its equivalent wavevectors together. The modes nearest Γ also stand for the longer waves that the mesh misses, so their shares, and those of the lowest frequencies, depend on the mesh. The four-phonon rates are sampled at random, so the lifetime and share of a mode that is scattered mostly that way can be far off.", "Tunnelling between branches is in the conductivity, and is left out of the shares of the heat and of the medians.", "Hydrogen's zero-point motion is large, and its effect on the force constants is left out. In our test, r²SCAN gave LiH 1.5 times its measured conductivity, and NaH 3 times a pressed pellet's.", "The heat capacity and the diffusivity too are the vibrations' alone.", "Wavevectors q are in the reciprocal axes of the conventional cell.", "The remaining notes are on the crystal's structure and ground state.", "In our tests on oxides of divalent Mn or Ni, the gap in r²SCAN with a U was mostly too narrow, by up to 1.8 eV.", "r²SCAN+U can choose the wrong magnetic order, or give one to a crystal that really has none."], "caution": "The crystal's structure or ground state is in some doubt; see the notes after the results.", "values": {"conductivity_W_per_m_K": 1.9, "conductivity_by_axis_W_per_m_K": {"a": 1.8, "b": 1.6, "c": 2.3}, "principal_conductivities_W_per_m_K": [1.6, 1.7, 2.3], "isotopically_pure_conductivity_W_per_m_K": 1.9, "conductivity_in_100_nm_grains_W_per_m_K": 1.7, "conductivity_by_axis_within_one_100_nm_grain_W_per_m_K": {"a": 1.7, "b": 1.5, "c": 2.0}, "frequency_below_which_heat_is_carried_in_100_nm_grains_cm-1": {"50%": 93, "90%": 404}, "percent_of_heat_by_the_lowest_three_branches_in_100_nm_grains": 29, "lattice_thermal_diffusivity_mm2_per_s": 0.83, "isochoric_heat_capacity_MJ_per_m3_K": 2.24, "heat_carriers": {"median_free_path_nm": 5.7, "median_speed_km_per_s": 2.5, "median_lifetime_ps": 2.4, "percent_of_heat_capacity_that_carries_half_the_heat": 1.1}, "frequency_below_which_heat_is_carried_cm-1": {"50%": 71, "90%": 392}, "percent_of_heat_by_frequency_cm-1": {"0 to 50": 30, "50 to 100": 29, "100 to 150": 6, "150 to 200": 7, "200 to 250": 5, "250 to 300": 6, "300 to 350": 5, "350 to 400": 3, "400 to 450": 3, "450 to 500": 2, "over 500": 4}, "percent_of_heat_by_branch": {"1": 21, "2": 9, "3": 7, "4": 11, "5": 5, "6": 2, "7 to 150": 45}, "modes_that_carry_the_most_heat": [{"branch": 1, "at": "q = (0, 0, 1/5)", "equivalent_wavevectors": 2, "frequency_cm-1": 29, "speed_km_per_s": 3.6, "lifetime_ps": 38, "percent_of_heat": 9.5}, {"branch": 1, "at": "q = (1/3, 0, 0)", "equivalent_wavevectors": 2, "frequency_cm-1": 34, "speed_km_per_s": 3.5, "lifetime_ps": 14, "percent_of_heat": 3.9}, {"branch": 5, "at": "q = (0, 1/3, 0)", "equivalent_wavevectors": 2, "frequency_cm-1": 67, "speed_km_per_s": 5.0, "lifetime_ps": 4.4, "percent_of_heat": 3.5}, {"branch": 4, "at": "q = (1/3, 1/3, −1/5)", "equivalent_wavevectors": 4, "frequency_cm-1": 62, "speed_km_per_s": 3.6, "lifetime_ps": 5.2, "percent_of_heat": 2.9}, {"branch": 1, "at": "q = (0, 1/3, 0)", "equivalent_wavevectors": 2, "frequency_cm-1": 39, "speed_km_per_s": 3.3, "lifetime_ps": 7.9, "percent_of_heat": 2.7}, {"branch": 2, "at": "q = (0, 0, 1/5)", "equivalent_wavevectors": 2, "frequency_cm-1": 33, "speed_km_per_s": 4.1, "lifetime_ps": 8.2, "percent_of_heat": 2.7}, {"branch": 4, "at": "q = (1/3, 1/3, 0)", "equivalent_wavevectors": 4, "frequency_cm-1": 58, "speed_km_per_s": 3.8, "lifetime_ps": 3.7, "percent_of_heat": 2.4}, {"branch": 1, "at": "q = (1/3, 0, −1/5)", "equivalent_wavevectors": 2, "frequency_cm-1": 35, "speed_km_per_s": 3.2, "lifetime_ps": 9.9, "percent_of_heat": 2.3}], "heat_capacity_weighted_anharmonic_linewidth_percent_of_frequency": 2.7, "cubic_forces_at_classical_thermal_displacements_percent_of_harmonic": 14, "four_phonon_percent_of_heat_carrying_phonons_scattering": 18, "tunnelling_percent_of_conductivity": 32}, "structure": {"cell": {"a": 13.067, "b": 10.074, "c": 8.709, "beta": 107.88}, "sites": [["K", "4e", 0, 0.1361, 0.25], ["Ni", "4e", 0, 0.7777, 0.25], ["Al", "8f", 0.1712, 0.4234, 0.5724], ["H", "8f", 0.1461, 0.2773, 0.0471], ["H", "8f", 0.1498, 0.127, 0.9985], ["P", "4e", 0, 0.5027, 0.25], ["P", "8f", 0.2086, 0.1247, 0.6751], ["O", "8f", 0.0621, 0.4121, 0.3876], ["O", "8f", 0.0727, 0.3996, 0.6946], ["O", "8f", 0.0963, 0.0957, 0.6822], ["O", "8f", 0.1026, 0.2038, 0.9878], ["O", "8f", 0.2052, 0.4171, 0.1655], ["O", "8f", 0.2257, 0.0462, 0.5332], ["O", "8f", 0.2323, 0.2723, 0.6574]], "relaxed_in": "r²SCAN+U (U = 2.4 eV on Ni)", "starting_structure": "a calculated one from the Materials Project"}, "ground_state": {"method": "r²SCAN+U", "program": "dft", "energy_above_hull_meV_per_atom": 0, "magnetic_order": "ferromagnetic", "kind_of_order_is_decided_in_this_method": false}, "notes_on_the_results": {"notes": ["The isotopes' scattering is by Tamura's formula, with each atom's density of modes from our own sum over 6,666 wavevectors, in place of phono3py's widths.", "The four-phonon rates are our own sum of the golden rule. Beside the quartic constants, their amplitude has the cubic ones in second order, which cancel much of the quartic term where stiff bonds swing.", "Resonances, which the three-phonon rates already count, are subtracted from the four-phonon ones, and a rate that then falls below zero is set to zero.", "The direction of the lowest principal value lies along b.", "The conductivity may not be converged, since the mesh of phonons has only 90 wavevectors.", "The conductivity would be 18% higher without four-phonon scattering, and unchanged in the relaxation-time approximation.", "Our own correction for the longest sound waves, which phono3py's mesh samples poorly, gives 11% of the conductivity.", "The grains' walls are taken to scatter every phonon. The conductivity in grains includes 0.60 W/(m K) of tunnelling, which was calculated again with the walls' scattering added to the modes' widths. The values by axis within one grain include tunnelling.", "Tunnelling isn't calculated again for the mean values without four-phonon scattering and with one isotope of each element, but is held at 0.60 W/(m K).", "By the fitted force constants, the lowest optical mode at Γ is 49 cm⁻¹, with 91% of its kinetic energy on K; and the lowest mode of the waves that double the cell, at the zone-boundary point q = (1, 0, 0), is 45 cm⁻¹, with 84% of its kinetic energy on K and 12% on O. A mode can be low because its atoms are heavy, so these shares needn't show which atom is held most loosely.", "A separate calculation of its harmonic spectrum, by frozen waves, found no imaginary mode at its own wavevectors.", "The remaining notes are on the crystal's structure and ground state.", "The magnetic order is undecided, since the lowest states are too close to rank with confidence."]}, "run_times": {"this_property": ["Drawing of randomly displaced supercells: 8 s on 4 vCPUs (AMD EPYC).", "r²SCAN+U single point, 74 runs (spin-polarised): from 26 s (150 atoms, 2 k-points) to 4.8 min (250 atoms, 2 k-points) on 16 vCPUs, summing to 94 min.", "PBEsol+U single point, 2 runs (50 atoms, spin-polarised): 9 s (18 k-points) and 30 s (84 k-points) on 16 vCPUs (AMD EPYC).", "PBEsol+U relaxation (50 atoms, 18 k-points, spin-polarised, 6 steps): 22 s on 16 vCPUs (AMD EPYC).", "PBEsol+U single point with band energies, 2 runs (50 atoms, 84 k-points, bands at 61 k-points, spin-polarised): 58 to 67 s each on 16 vCPUs (AMD EPYC).", "PBEsol+U DFPT permittivity and Born charges with their ground state (50 atoms, 18 k-points, further k-points of its own for the field's response, spin-polarised): 1.7 min on 16 vCPUs (Intel Xeon).", "phono3py and our own script, phonon Boltzmann transport with three-phonon scattering and randomly sampled four-phonon processes, after a fit of force constants to given forces (50 atoms, 90 three-phonon q-points): 50 min on 16 vCPUs (AMD EPYC).", "Together these used 40 vCPU-hours."]}}